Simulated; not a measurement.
{"formula": "CaRh3Sn2", "space_group": "P6mm", "property": "plasma frequency and Fermi velocity", "method": {"name": "r²SCAN", "program": "The DFT code and BoltzTraP2 26.3.1", "known_error": "In our tests on 28 metals, its plasma frequencies missed the measured ones by 13% in the median and were mostly too high, most of all in the magnets Fe and FeSn, at 1.7 and 2.6 times the measured."}, "notes": ["BoltzTraP2 interpolated the bands from 2300 irreducible k-points. The sums over the Fermi surface are at 300 K, without spin–orbit coupling. The plasma frequency is Drude's, unscreened. All electrons are taken to have one mean free path λ, which isn't calculated. Correlations that make electrons heavier are left out."], "structure": {"cell": {"a": 5.787, "c": 4.121}, "sites": [["Ca", "1a", 0, 0, 0], ["Rh", "3c", 0.5, 0, 0.2036], ["Sn", "2b", "1/3", "2/3", 0.7011]], "relaxed_in": "r²SCAN", "starting_structure": "a calculated one from the Alexandria database"}, "values": {"plasma_frequency_eV": 4.95, "rms_fermi_velocity_1e5_m_per_s": 6.12, "resistivity_times_mean_free_path_1e-16_ohm_m2": 13.2, "lowest_plasma_frequency_eV": 3.11, "highest_plasma_frequency_eV": 7.37, "resistivity_times_mean_free_path_along_best_axis_1e-16_ohm_m2": 6.36, "resistivity_times_mean_free_path_along_worst_axis_1e-16_ohm_m2": 28.8}, "ground_state": {"method": "r²SCAN", "program": "dft", "energy_above_hull_meV_per_atom": 0, "magnetic_order": "none"}, "notes_on_the_results": {"notes": ["The plasma frequency is 3.11 eV in the ab plane and 7.37 along c, with a root mean square of 4.95. On their own k-mesh, these sums have 0.50 states per eV and atom at the Fermi level.", "The resistivity times λ is 28.8 × 10⁻¹⁶ Ω m² in the ab plane and 6.36 along c, with a harmonic mean of 13.2."]}, "run_times": {"this_property": ["r²SCAN single point with band energies, 2 runs (6 atoms, 490 k-points): 18 s (bands at 60 k-points) and 23 s (bands at 171 k-points) on 4 vCPUs (AMD EPYC).", "r²SCAN single point with band energies, 8 runs (6 atoms, 490 k-points): from 13 s (bands at 360 k-points) to 29 s (bands at 1,150 k-points) on 16 vCPUs (AMD EPYC), summing to 2.5 min.", "BoltzTraP2, band interpolation and Boltzmann transport, 5 runs (6 atoms, 4 bands): from 6 s (360 irreducible k-points) to 41 s (2,300 irreducible k-points) on 4 vCPUs (AMD EPYC), summing to 75 s.", "Together these used 47 vCPU-minutes."]}}